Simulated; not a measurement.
{"formula": "CuPN2", "space_group": "I-42d", "property": "infrared spectrum", "method": {"name": "r²SCAN, from the harmonic vibrations at Γ and the Born charges", "program": "dft", "known_error": "In our tests of r²SCAN on 200 measured infrared and Raman lines of 41 crystals, half of the frequencies were within 1.6% and nine in ten within 7%, soft ones worst, but no intensity was compared with a measurement."}, "notes": ["By symmetry, the optical modes are A1 + 3B1, seen in Raman spectra alone; 3B2 + 6E, seen in both Raman and infrared spectra; and 2A2, seen in neither.", "The lines are at their harmonic, transverse frequencies. Stability away from Γ wasn't calculated. Only some are described one by one, mostly the strongest. Intensities are areas, averaged over directions and for a mole of the formula as it's written. A relative one has the largest as 100, and is null where symmetry forbids the line. Brackets give the direction of the field that is absorbed. Only the main shares of the kinetic energy are given. A line with no motion named may still stretch bonds.", "The remaining notes are on the crystal's structure and ground state.", "The gap in r²SCAN is typically 20 to 30% too narrow, by our tests."], "values": {"infrared_active_lines": 9, "strongest_line_cm-1": 978, "its_intensity_km_per_mol": 1426, "total_intensity_km_per_mol": 4690, "highest_polar_longitudinal_frequency_cm-1": 1113, "lines": [{"frequency_cm-1": 116, "symmetry": "B1", "relative_intensity": null, "raman_active": true, "kinetic_energy": "Cu 100%"}, {"frequency_cm-1": 410, "symmetry": "E (⊥ c)", "relative_intensity": 10, "raman_active": true, "kinetic_energy": "N 93%"}, {"frequency_cm-1": 515, "symmetry": "E (⊥ c)", "relative_intensity": 27, "raman_active": true, "kinetic_energy": "P 64%, N 35%"}, {"frequency_cm-1": 521, "symmetry": "B2 (∥ c)", "relative_intensity": 43, "raman_active": true, "kinetic_energy": "N 76%, P 24%"}, {"frequency_cm-1": 751, "symmetry": "E (⊥ c)", "relative_intensity": 75, "raman_active": true, "kinetic_energy": "P 58%, N 42%", "motion": "stretches P–N"}, {"frequency_cm-1": 978, "symmetry": "E (⊥ c)", "relative_intensity": 100, "raman_active": true, "kinetic_energy": "N 83%, P 17%", "motion": "stretches P–N"}, {"frequency_cm-1": 986, "symmetry": "B2 (∥ c)", "relative_intensity": 73, "raman_active": true, "kinetic_energy": "N 82%, P 18%", "motion": "stretches P–N"}, {"frequency_cm-1": 1016, "symmetry": "A2", "relative_intensity": null, "raman_active": false, "kinetic_energy": "N 100%", "motion": "stretches P–N"}], "all_absorbing_lines_cm-1": [119, 154, 202, 410, 515, 521, 751, 978, 986], "their_relative_intensities": [0, 0, 2, 10, 27, 43, 75, 100, 73]}, "structure": {"cell": {"a": 4.461, "c": 7.692}, "sites": [["Cu", "4a", 0, 0, 0], ["P", "4b", 0, 0, 0.5], ["N", "8d", 0.3341, 0.25, 0.125]], "relaxed_in": "r²SCAN", "starting_structure": "a calculated one from the Materials Project"}, "ground_state": {"method": "r²SCAN", "program": "dft", "energy_above_hull_meV_per_atom": 16, "magnetic_order": "none"}, "notes_on_the_results": {"notes": ["The Born charges, as means over directions and each element's atoms, are 0.80 for Cu, 4.27 for P and −2.53 for N."]}, "run_times": {"this_property": ["r²SCAN DFPT Γ-point phonons, permittivity and Born charges with their ground state (8 atoms, 200 k-points, 640-point k-mesh for the field's response in a reduced basis): 3.5 min on 16 vCPUs (Intel Xeon)."]}}